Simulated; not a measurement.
{"material": "amorphous Zr₅₁Ti₃₉Hf₁₀ oxide", "family": "optical oxide films and glasses", "design": {"base": "Zr", "second": "Ti", "second_percent": 39, "third": "Hf", "third_percent": 10, "fourth": null, "fourth_percent": 0}, "nominal_atomic_percent": {"Hf": 3.33, "O": 66.67, "Ti": 13.0, "Zr": 17.0}, "method": "One cell of this glass, which learned potentials quenched from the melt and DFT then relaxed. One cell's values scatter about the glass's. Springs kept the hot anions from pairing. So fast a quench leaves more disorder than a real glass has, and the composition may really crystallise or unmix. VASP then calculated the cells in r²SCAN+rVV10 at one k-point, without spin. A cell counts as relaxed if no force is over 0.15 eV/Å. A learned potential proposes how the ions follow a strain or a field, and directions in which it slides are pinned. That can leave one cell's modulus a fifth too high. The moduli are Voigt's averages, an upper bound. Neighbours are counted within 1.32 times the cation's usual distance to its three nearest anions, and their means are over the cations. The mean bond length averages each kind of bond's median. The formation energy is from the elements' crystals and molecules, whose runs had their own cutoff and k-meshes, with no correction. The electrons' responses are plain r²SCAN's. The spectrum is of independent electrons on a finer mesh, with the empty bands raised by HSE06's shift. Tauc's line is fitted where α is 30,000 to 200,000 per cm, and no gap is given where it ends well below the cells' lowest transitions. The index is at 633 nm, from ε∞ in a finite field, with that spectrum's dispersion.", "check_against_measurements": {"summary": "Against measurements on dense films and bulk glasses of oxides and oxynitrides, this method's mean error, and its root-mean-square error in a change, were: density 1% low and 5% (45 cases); Young's modulus 18% low and 21% (29 cases); index 1% high and 3% (34 cases); dielectric constant κ 3% low and 37% (76 cases); Tauc gap 13% low and 23% (31 cases, and 1 with no value). Over amorphous materials of all sorts, they were 1% high and 2% for 50 bond lengths, and 1% high and 13% for 53 coordination numbers. No formation energy or thermal conductivity was compared.", "properties": {"density": {"bar": "met", "least_change_taken_as_resolved": "12%"}, "Young's modulus": {"bar": "missed, with an error in a change of 21% (23% among films), against a bar of 11% and 64% for predicting no change", "least_change_taken_as_resolved": "26%"}, "refractive index": {"bar": "missed, with an error in a change of 4.1% among films, against a bar of 3.5% and 19% for predicting no change", "least_change_taken_as_resolved": "7%"}, "dielectric constant κ": {"bar": "missed, with an error in a change of 37% (45% among films), against a bar of 15% and 90% for predicting no change", "least_change_taken_as_resolved": "57%"}, "Tauc gap": {"bar": "missed, with an error in a change of 23%, against a bar of 9% and 39% for predicting no change", "least_change_taken_as_resolved": "26%"}, "mean bond length": {"bar": "missed, with an error in a change of 2.7% among films, against a bar of 2% and 22% for predicting no change", "least_change_taken_as_resolved": "4%"}, "mean coordination number": {"bar": "missed, with an error in a change of 13% (15% among films), against a bar of 10% and 69% for predicting no change", "least_change_taken_as_resolved": "17%"}}}, "known_limit": "In the comparison with measurements, five of nine films with much La or Zr had a calculated κ of 1.6 to 1.8 times the measured one, though two of LaLuO₃ had a third too little. So a rise in κ that comes from adding either may not be real.", "atoms_in_the_cell": {"Hf": 4, "O": 68, "Ti": 13, "Zr": 17}, "density_g_per_cm3": 5.571, "youngs_modulus_gpa": 162.42, "mean_coordination": 6.5, "mean_bond_length_angstrom": 2.078, "formation_energy_ev_per_atom": -3.548, "static_dielectric_constant": 25.315, "refractive_index": 2.288, "tauc_gap_ev": 4.28, "bulk_modulus_gpa": 123.922, "shear_modulus_gpa": 63.368, "electronic_dielectric_constant": 5.008, "hse06_gap_between_levels_at_gamma_ev": 4.401, "failures": [], "structure_from_the_learned_potential": {"cubic_cell_side_angstrom": 10.576, "positions_angstrom": {"Hf": [[5.509, 0.994, 1.338], [3.107, 3.26, 9.487], [7.995, 5.098, 1.665], [4.4, 7.79, 5.031]], "O": [[7.141, 10.167, 8.188], [4.0, 5.207, 3.251], [2.237, 1.084, 5.814], [3.102, 1.556, 8.163], [1.849, 10.083, 8.878], [1.676, 3.465, 5.963], [3.823, 8.112, 7.103], [2.393, 7.722, 9.629], [4.536, 10.024, 8.575], [9.777, 1.158, 3.481], [9.817, 4.904, 0.139], [9.557, 6.281, 2.256], [3.787, 3.931, 7.622], [4.176, 3.338, 4.989], [7.912, 5.463, 4.083], [4.619, 1.62, 10.047], [9.257, 0.813, 0.518], [0.04, 6.453, 8.517], [7.801, 0.913, 5.896], [8.996, 4.359, 8.241], [6.912, 9.738, 4.245], [1.186, 8.695, 6.919], [2.189, 1.672, 0.07], [9.613, 9.823, 8.631], [5.179, 6.766, 8.79], [4.736, 0.539, 3.227], [9.325, 3.77, 2.84], [4.351, 6.442, 0.861], [7.143, 1.501, 2.603], [0.884, 3.346, 8.837], [4.805, 0.956, 6.309], [1.305, 6.602, 1.368], [4.664, 8.431, 3.034], [9.047, 8.51, 5.778], [6.872, 6.976, 1.697], [3.881, 10.265, 0.943], [1.909, 0.969, 3.103], [7.969, 7.032, 8.052], [8.654, 8.945, 2.58], [6.325, 2.563, 7.967], [6.577, 8.419, 9.916], [2.499, 7.142, 4.502], [1.582, 9.176, 1.653], [10.291, 0.418, 5.92], [6.171, 8.301, 6.459], [7.351, 5.593, 10.295], [1.556, 3.445, 3.325], [4.763, 4.138, 10.365], [2.53, 5.269, 9.232], [9.723, 6.015, 5.978], [6.189, 4.35, 2.36], [3.306, 9.536, 4.99], [4.326, 5.798, 5.771], [6.855, 0.9, 10.248], [0.282, 2.746, 1.145], [6.197, 6.968, 4.414], [9.029, 1.856, 8.133], [9.694, 8.254, 10.54], [1.782, 5.92, 6.584], [6.486, 9.74, 1.436], [8.15, 3.166, 0.695], [6.932, 5.018, 6.388], [0.252, 8.792, 3.92], [4.044, 2.555, 1.892], [9.731, 3.398, 5.69], [2.427, 4.303, 0.961], [6.754, 2.971, 4.909], [0.617, 5.576, 3.993]], "Ti": [[2.144, 2.299, 1.885], [5.866, 1.01, 8.686], [8.988, 0.305, 7.225], [2.648, 6.37, 0.17], [9.523, 4.808, 4.433], [4.483, 4.364, 1.54], [5.671, 8.529, 8.156], [8.812, 1.911, 1.996], [3.155, 0.284, 9.934], [6.001, 6.802, 0.004], [6.57, 8.547, 2.738], [3.5, 2.452, 6.441], [8.9, 5.987, 9.141]], "Zr": [[2.921, 10.094, 6.979], [0.405, 4.572, 7.315], [7.736, 3.162, 6.736], [3.604, 6.054, 7.697], [9.736, 2.865, 9.955], [0.587, 8.443, 8.934], [0.488, 4.767, 1.854], [7.689, 6.935, 5.979], [0.608, 7.511, 5.426], [0.75, 1.866, 4.771], [6.032, 1.034, 4.662], [9.009, 9.948, 4.323], [2.583, 4.984, 4.649], [10.469, 8.135, 1.915], [8.147, 9.846, 10.143], [3.057, 9.744, 2.878], [5.807, 4.777, 4.462]]}}, "structure_relaxed_by_dft": {"cubic_cell_side_angstrom": 10.581, "positions_angstrom": {"Hf": [[5.516, 1.001, 1.333], [3.117, 3.268, 9.5], [7.996, 5.105, 1.682], [4.41, 7.796, 5.04]], "O": [[7.112, 10.165, 8.195], [4.002, 5.211, 3.258], [2.237, 1.084, 5.82], [3.114, 1.549, 8.172], [1.83, 10.103, 8.903], [1.682, 3.466, 5.973], [3.826, 8.134, 7.097], [2.438, 7.703, 9.547], [4.527, 10.02, 8.597], [9.774, 1.158, 3.49], [9.836, 4.889, 0.125], [9.566, 6.292, 2.215], [3.754, 3.948, 7.637], [4.183, 3.349, 5.014], [7.929, 5.476, 4.042], [4.612, 1.628, 10.053], [9.252, 0.832, 0.507], [0.03, 6.463, 8.543], [7.795, 0.91, 5.906], [9.01, 4.336, 8.233], [6.916, 9.746, 4.244], [1.186, 8.706, 6.932], [2.194, 1.684, 0.072], [9.576, 9.781, 8.604], [5.182, 6.772, 8.791], [4.735, 0.55, 3.225], [9.337, 3.777, 2.842], [4.353, 6.447, 0.861], [7.144, 1.503, 2.602], [0.888, 3.335, 8.845], [4.798, 0.953, 6.321], [1.303, 6.604, 1.338], [4.684, 8.443, 3.042], [9.058, 8.512, 5.784], [6.866, 6.975, 1.692], [3.9, 10.276, 0.945], [1.906, 0.973, 3.097], [7.958, 7.009, 8.054], [8.658, 8.934, 2.594], [6.312, 2.561, 7.948], [6.582, 8.411, 9.923], [2.502, 7.145, 4.508], [1.616, 9.161, 1.637], [10.297, 0.421, 5.924], [6.176, 8.301, 6.459], [7.372, 5.592, 10.308], [1.56, 3.451, 3.335], [4.779, 4.15, 10.379], [2.523, 5.265, 9.255], [9.727, 6.01, 5.989], [6.195, 4.351, 2.373], [3.31, 9.544, 4.986], [4.326, 5.814, 5.795], [6.843, 0.905, 10.243], [0.287, 2.736, 1.161], [6.199, 6.956, 4.421], [9.033, 1.837, 8.144], [9.722, 8.323, 10.575], [1.767, 5.931, 6.59], [6.511, 9.749, 1.427], [8.156, 3.174, 0.705], [6.968, 5.012, 6.371], [0.263, 8.81, 3.928], [4.049, 2.557, 1.888], [9.743, 3.395, 5.696], [2.44, 4.295, 0.97], [6.761, 2.965, 4.91], [0.606, 5.589, 3.988]], "Ti": [[2.145, 2.311, 1.884], [5.838, 1.012, 8.677], [8.996, 0.294, 7.216], [2.656, 6.398, 0.16], [9.527, 4.811, 4.45], [4.484, 4.371, 1.552], [5.683, 8.545, 8.161], [8.817, 1.923, 2.001], [3.145, 0.284, 9.952], [6.005, 6.787, 10.567], [6.584, 8.549, 2.731], [3.491, 2.465, 6.463], [8.903, 5.955, 9.136]], "Zr": [[2.913, 10.101, 6.983], [0.411, 4.558, 7.319], [7.743, 3.141, 6.736], [3.568, 6.101, 7.717], [9.748, 2.845, 9.961], [0.58, 8.459, 8.955], [0.485, 4.77, 1.844], [7.699, 6.938, 5.99], [0.611, 7.519, 5.437], [0.76, 1.866, 4.76], [6.029, 1.035, 4.668], [9.014, 9.954, 4.325], [2.584, 4.994, 4.657], [10.487, 8.142, 1.926], [8.133, 9.861, 10.149], [3.072, 9.756, 2.89], [5.812, 4.78, 4.473]]}}, "run_times": ["melt and quench on the learned potential PET-MAD-S 1.6 (with VASP's single points, to correct its pressure), 6 runs (99 to 102 atoms): 6,237 to 7,175 s each on 4 vCPUs (AMD EPYC).", "r²SCAN+rVV10 relaxation in VASP, 6 runs (99 to 102 atoms): 352 to 583 s each on 16 vCPUs (AMD EPYC, Intel Xeon).", "r²SCAN response to a field in VASP, 4 runs (99 to 102 atoms): 1,768 to 2,610 s each on 16 vCPUs (AMD EPYC).", "r²SCAN+rVV10 force constants in VASP, 4 runs (99 to 102 atoms): 635 to 1,057 s each on 16 vCPUs (AMD EPYC).", "r²SCAN+rVV10 elastic constants in VASP, 5 runs (99 to 102 atoms): 960 to 1,987 s each on 16 vCPUs (AMD EPYC, Intel Xeon).", "HSE06 levels in VASP, 4 runs (99 to 102 atoms): 310 to 418 s each on 16 vCPUs (AMD EPYC).", "r²SCAN optical spectrum in VASP, 4 runs (99 to 102 atoms): 630 to 1,137 s each on 16 vCPUs (AMD EPYC).", "r²SCAN+rVV10 elastic constants in VASP, with no result: 1,290 s on 16 vCPUs (AMD EPYC)."]}